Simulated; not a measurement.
{"formula": "FeP4", "space_group": "P2_1/c", "property": "self-trapping of a carrier as a small polaron", "of": {"carrier": "hole"}, "method": {"name": "r²SCAN supercell at one k-point, searched from several distortions in PBEsol, with the carrier's self-interaction avoided by taking its energy from an orbital of the distorted, neutral cell and its forces from a run with a twentieth of it, and corrected for the cell's size", "program": "VASP 6.6.1, with our DFT code for the permittivities, and pydefect 0.10.1 for the correction", "known_error": "In 34 cases in oxides and halides, of which only three were free holes, it agreed with measurement on whether a carrier traps itself."}, "notes": ["The remaining notes are on the crystal's structure and ground state.", "A real form can lie above another if it is made at high pressure or temperature. DFT can also misrank two forms, as r²SCAN puts rutile above anatase, and hcp Co above bcc.", "r²SCAN puts the magnetic metals Cr, Fe and Co too low in energy beside many of their compounds, so one that has been made can seem unstable, most of all where that element is among its competing phases.", "The gap in r²SCAN is typically 20 to 30% too narrow, by our tests."], "caution": "The crystal's structure or ground state is in some doubt; see the notes after the results.", "structure": {"cell": {"a": 4.615, "b": 13.641, "c": 6.997, "beta": 101.57}, "sites": [["Fe", "2a", 0, 0, 0], ["Fe", "4e", 0.1426, 0.1695, 0.3812], ["P", "4e", 0.0725, 0.7249, 0.8644], ["P", "4e", 0.1961, 0.5535, 0.2506], ["P", "4e", 0.2636, 0.6129, 0.6953], ["P", "4e", 0.3455, 0.1072, 0.1465], ["P", "4e", 0.3686, 0.056, 0.5706], ["P", "4e", 0.4927, 0.2195, 0.9686]], "relaxed_in": "r²SCAN", "starting_structure": "a calculated one from the Materials Project"}, "values": {"trapping_energy_eV": 0.0}, "ground_state": {"method": "r²SCAN", "program": "our DFT code", "energy_above_hull_meV_per_atom": 6, "magnetic_order": "none"}, "notes_on_the_results": {"notes": ["The supercell has 120 atoms, and its images lie 10.4 Å apart. In that cell, at one mean-value k-point, away from Γ, VASP relaxed five starting distortions with PBEsol, in which none bound the hole, and then the likeliest of them with r²SCAN. In r²SCAN, at that k-point, the undistorted cell's highest filled orbital is 79% on Fe and 21% on P, counting only what lies within spheres about the atoms. The hole's level is the energy of the highest filled orbital of the distorted, neutral cell.", "A localised hole is only metastable, and costs 0.04 eV more than a free one at the valence-band top. So the trapping energy is given as 0, though that cost is within this method's error. Its level lies 0.25 eV above that edge, and the distortion costs 0.29 eV.", "The carrier is shared by two Fe, which close from 3.49 to 3.30 Å and hold 38% and 27% of its orbital.", "These energies already include pydefect's correction for the cell's small size, mostly for the ions' polarisation beyond it. It lowers the hole's energy by 0.02 eV and deepens its level by 0.04 eV, but those parts depend on the supercell, and only the totals belong to the crystal. The correction uses a high-frequency permittivity of 16.0 to 16.6 by axis, and a static permittivity of 19 to 21 by axis.", "A starting distortion around a single atom was calculated for Fe and P. The ions of Fe are kept low-spin, and the method hasn't been tested on them.", "The remaining notes are on the crystal's structure and ground state.", "The crystal lies 6 meV per atom above another structure of this formula, a measured one (COD 1539808) in space group C2/c."]}, "run_times": {"this_property": ["Our DFT code, r²SCAN single point (30 atoms, 20 k-points): 12 s on 4 vCPUs (Intel Xeon 6975P-C).", "Our DFT code, r²SCAN DFPT Γ-point phonons, permittivity and Born charges with their ground state (30 atoms, 56 k-points, further k-points of its own for the field's response): 2.9 min on 16 vCPUs (AMD EPYC).", "pydefect, finite-size charge corrections: 7 s on 4 vCPUs (AMD EPYC)."]}}